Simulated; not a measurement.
{"formula": "Y2PtGeSi", "space_group": "C2/m", "property": "Bader charges", "method": {"name": "r²SCAN, with Bader's analysis of the density", "program": "our DFT code", "known_error": "In our tests on over 100 crystals, our DFT code's and VASP's mean charges of an element differed by 0.01 e in the median, and by about 0.3 e at most, in perchlorates, where our DFT code's match a calculation with all the electrons."}, "notes": ["Sites are numbered by element in the order of the structure's list, and are given only where an element's atoms differ by 0.05 e or more.", "A Bader charge is not an oxidation state: in a salt it's usually smaller, and in an alloy it also counts how the atoms share the space.", "Our own script averages the atoms' charges, and gives any maximum of the density on a bond between two like atoms of a non-metal or metalloid to those atoms.", "Electrons between the atoms, as in an electride, count as an atom's unless the density has a maximum there.", "The values leave out spin–orbit coupling."], "caution": "The crystal's structure or ground state is in some doubt; see the notes after the results.", "structure": {"cell": {"a": 10.414, "b": 4.281, "c": 10.345, "beta": 118.06}, "sites": [["Y", "4i", 0.0125, 0, 0.3297], ["Y", "4i", 0.1894, 0, 0.1112], ["Pt", "4i", 0.264, 0, 0.6523], ["Ge", "4i", 0.4795, 0, 0.1155], ["Si", "4i", 0.3608, 0, 0.4424]], "relaxed_in": "r²SCAN", "starting_structure": "a calculated one from the Open Quantum Materials Database"}, "values": {"mean_charges_e": {"Y": 1.66, "Pt": -1.74, "Ge": -1.41, "Si": -0.17}, "charges_of_unlike_sites_e": {"Y1": 1.7, "Y2": 1.61}, "mean_basin_volumes_Å3": {"Y": 15.7, "Pt": 25.6, "Ge": 27.3, "Si": 17.4}}, "ground_state": {"method": "r²SCAN", "program": "our DFT code", "energy_above_hull_meV_per_atom": 25, "magnetic_order": "ferromagnetic"}, "notes_on_the_results": {"notes": ["The remaining notes are on the crystal's structure and ground state.", "DFT often gives a metal weak moments that the real one lacks, so this one's may not be real."]}, "run_times": {"this_property": ["Our DFT code, r²SCAN single point with Bader charges (10 atoms, 480 k-points, spin-polarised): 59 s on 16 vCPUs (AMD EPYC)."]}}